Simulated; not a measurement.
{"formula": "NbNi3Se4", "space_group": "P-43m", "property": "magnetic ground state among collinear orders", "method": {"name": "r²SCAN", "program": "dft", "known_error": "On metals of V to Ni other than oxides and halides in our tests, it told rightly whether a magnet has a net moment or is an antiferromagnet in 82 of 96, made strong magnets' net moments 14% too large on average, and gave moments to 13 of 22 that have no magnetic order. Its competing phases and elements may have used any of our builds. Put on one zero, their energies agreed within 0.13 meV per atom in nine of ten, but about one magnetic run in fifty ended in another state."}, "notes": ["The moments are spins alone, and a site's is that within a sphere whose radius is about 0.4 of its atom's shortest bond.", "In our tests r²SCAN made most magnetic metals' net moments too large, a few by over half. A weak moment can be several times too large, and even a large one may not be real.", "Without a U, r²SCAN can turn an insulating sulfide or selenide with moments into a metal, as r²SCAN did GaV₄S₈ in our tests, though most such metals had no gap in HSE06 either."], "caution": "Some of these results are doubtful; see the notes after them.", "values": {"magnetic_order": "ferromagnetic", "kind_of_order_is_decided_in_this_method": true, "net_moment_μB_per_formula_unit": 3.0, "magnetisation_T": 0.21, "site_moments_μB": {"Ni": 0.8, "Se": 0.1}, "spin_polarisation_at_fermi_level_percent": -98, "whole_band_gap_of_the_insulating_spin_eV": 1.57, "list_of_orders": [{"order": "parallel spins", "energy_meV_per_magnetic_atom": 0}, {"order": "spins opposed in 1/3 of the Ni–Ni pairs at 3.90 Å", "energy_meV_per_magnetic_atom": 31}, {"order": "spins opposed in half of the Ni–Ni pairs at 3.90 Å (0.6 μB on Ni)", "energy_meV_per_magnetic_atom": 64}, {"order": "no moments", "energy_meV_per_magnetic_atom": 78}]}, "structure": {"cell": {"a": 5.519}, "sites": [["Ni", "3c", 0, 0.5, 0.5], ["Nb", "1b", 0.5, 0.5, 0.5], ["Se", "4e", 0.2441, 0.2441, 0.2441]], "relaxed_in": "r²SCAN", "starting_structure": "a calculated one from the Alexandria database"}, "ground_state": {"method": "r²SCAN", "program": "dft", "energy_above_hull_meV_per_atom": 60}, "notes_on_the_results": {"notes": ["By their coarse meshes of k-points, the list's energies can be several meV off.", "The polarisation is averaged over about 0.1 eV, and is negative since it favours the minority spin.", "This is the lowest state found from six collinear starts. The list's distances and energies, per Ni, are from rougher runs with fewer k-points, on the structure relaxed from parallel spins. With the two compared states relaxed and with the full k-points, the best other state lies 29 meV per Ni higher.", "It is a half-metal, with its gap in the majority spin."]}}